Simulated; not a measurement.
{"formula": "MgCoB", "space_group": "P4/nmm", "property": "optical response and colour of a metal", "method": {"name": "r²SCAN", "program": "dft", "known_error": "In our tests on 21 metals, its reflectance near 633 nm missed the measured one by 4 percentage points in the median, but by 19 to 28 in copper, TiN and AuAl₂, and in an earlier test by 38 in VN."}, "notes": ["The spectrum is that of independent particles, without local fields or spin–orbit coupling. The free electrons' damping isn't calculated, but taken as 0.1 eV. The transitions between bands are smeared by 0.1 eV, and their lifetimes, which would smooth peaks and dips, are left out.", "A reflectance is a flat surface's at normal incidence, and the colour is that of its mirror reflection in daylight. They and ε are means over polarisations. The film is free-standing and has that mean ε, and the sunlight is AM1.5G. The sphere is far smaller than the wavelength, and a value for a range is a mean over photon energy.", "The lowest plasmon is taken as the first energy at which ε₁ rises through zero with an ε₂ under 2, or under 5 if that zero is sharp. The strongest peak of energy loss can lie far higher. Over 8 eV ε₁ often grazes zero, so the plasmon can be many eV wide, and another zero could have counted. Its energy hasn't been tested against measurement.", "The remaining notes are on the crystal's structure and ground state.", "r²SCAN puts the magnetic metals Cr, Fe and Co too low in energy beside many of their compounds, so one that has been made can seem unstable, most of all where that element is among its competing phases."], "values": {"unscreened_plasma_energy_of_free_electrons_eV": 3.96, "least_unscreened_plasma_energy_over_polarisations_eV": 2.99, "polarisation_of_plasmon_and_onset": "across c", "lowest_plasmon_eV": 11.54, "interband_onset_eV": null, "reflectance_percent": {"450 nm": 47, "550 nm": 58, "633 nm": 57, "650 nm": 57}, "permittivity_at_633_nm": {"ε1": -3.0, "ε2": 17}, "interband_ε2": {"0.5 eV": 15, "0.75 eV": 17, "1 eV": 22, "1.25 eV": 56, "1.5 eV": 28, "2 eV": 17, "3 eV": 9.3, "5 eV": 9.2}, "plasmonic_quality_−ε1/ε2_at_633_nm": 0.17, "colour_CIELAB": {"L*": 80, "a*": -3, "b*": 10, "C*": 10}, "sunlight_absorbed_by_an_opaque_piece_percent": 43, "daylight_through_a_10_nm_film_percent": 29, "width_of_hyperbolic_range_eV": 0.0, "absorption_of_a_small_sphere_in_water_um2_per_um3": {"400 to 700 nm": 21, "700 to 1350 nm": 4.4}, "mean_interband_ε2_from_800_to_2500_nm": 29}, "structure": {"origin_choice": 2, "cell": {"a": 3.501, "c": 5.647}, "sites": [["Mg", "2c", 0.25, 0.25, 0.3416], ["Co", "2a", 0.75, 0.25, 0], ["B", "2c", 0.25, 0.25, 0.826]], "relaxed_in": "r²SCAN", "starting_structure": "a calculated one from the Alexandria database"}, "ground_state": {"method": "r²SCAN", "program": "dft", "energy_above_hull_meV_per_atom": 56, "magnetic_order": "none"}, "notes_on_the_results": {"notes": ["The free electrons' plasma energy is 3.96 eV (4.4 across c and 3.0 along c). The plasmon is given for light polarised across c, where the crystal conducts best. That polarisation's ε₁ first rises through zero at 0.77 eV, but with an ε₂ of 26 that is too damped to count as a plasmon. The lowest zero that is sharp, or has little loss, is the plasmon at 11.54 eV.", "Up to 8 eV, the mean ε₂ of the transitions between bands has local peaks of 59 at 1.3 eV and 10 at 4.8 eV. For light polarised across c, the ε₂ of the transitions between bands is already over 1 at 0.3 eV, the lowest energy that is looked at, so no onset is given. A clear window, in which it stays under 1 just above the plasmon, is looked for only where the plasmon lies under 5 eV.", "At 633 nm, by axis, ε is 1.6 + 18i across c and −12 + 15i along c. Depending on the polarisation, it reflects 51% across c and 69% along c, a contrast of 18 points.", "Between 0.5 and 5 eV, a small sphere of it in water absorbs with its most prominent peak at 2.66 eV, where its cross-section for each volume is 32 μm² per μm³ and ε is −2.1 + 4.2i for the polarisation that absorbs most. By 5 eV that cross-section has risen further, to 59. The sphere's plasmon needs ε₁ near −3.5 and a small ε₂.", "From 2.84 eV to 4.03 eV, ε₁ is negative for one polarisation and positive for another, and that is the widest of several such stretches. But to count as hyperbolic it has to be larger in size than ε₂ in both, and no such range is 0.05 eV wide. Within that stretch it comes nearest at 3.04 eV, where ε is −4.2 + 12i across c and 2.2 + 3.5i along c.", "The remaining notes are on the crystal's structure and ground state.", "The crystal lies 56 meV per atom above another structure of this formula, one from our own calculations in space group P2_1/c."]}, "run_times": {"this_property": ["r²SCAN single point with independent-particle optics (6 atoms, 810 k-points, 405-point k-mesh for the optics, 66 bands, k·p interpolation between the k-points): 34 s on 4 vCPUs (AMD EPYC)."]}}